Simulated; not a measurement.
{"property": "adsorption energy", "adsorbate": "SiH3(NSi2H6)", "adsorbate_name": "trisilylamine", "adsorbate_formula": "H9NSi3", "surface": "bare Rh(111)", "series": ["Adsorption of the monoaminosilanes on bare Rh(111), changing the amino group", "Adsorption of SiH3(NSi2H6) on the close-packed faces of bare metals, changing the metal"], "definition": "The energy of the slab with one adsorbate, less those of the relaxed clean slab and the free adsorbate, so that a negative one means binding. It has no zero-point, thermal or spin–orbit term.", "method": "Plane-wave PAW DFT, with a dipole correction and Gaussian smearing of 0.2 eV, extrapolated to none. r²SCAN+rVV10 relaxed the slabs at a cutoff of 570 eV with a shifted 2×2 mesh, and their energies are single points with a Γ-centred 3×3 mesh. rev-vdW-DF2 and vdW-DF2 each relaxed the lowest structure and its references again, with no search of its own (so a looser form may be lower in it) and with the slab scaled to its own lattice, at 510 eV (570 for vdW-DF2). The free adsorbate is in a box, at Γ with 0.01 eV of smearing, relaxed from a conformer that the learned potential OrbMol chose. The DFT code's cutoffs are the middle of a smooth edge, and its single points have its search for lower electronic states. The slab's runs have no spin, though r²SCAN+rVV10 would lower the clean one's free energy at this smearing by 0.10 eV by making it magnetic, which is probably an artefact.", "slab": "The slab was cut from the bulk crystal, with 4 atomic layers. The lowest 2 are held at the bulk's places. Its cell has 64 Rh, and one adsorbate on one side, which is 1.01 per nm².", "search": "The learned potential PET-MAD with D3 and another learned potential proposed poses from 240 starts and 48 further moves. DFT took a few steps in 5 trials, and went on to relax 2. The search was for the whole molecule, and didn't look for its reactions, whose products may lie much lower. Starts were put in contact, so a barrier may lie between the gas and a structure here.", "known_errors": "Against 21 measured energies of atoms, CH₃, CO and NO on late transition metals, most at a higher coverage than ours, r²SCAN+rVV10 failed our check. It missed them by 0.55 eV on average (23% of their mean), always binding too strongly, and changes between like cases by 0.14 eV (38%). The other methods' errors in the energies were 20% in rev-vdW-DF2, 8% in vdW-DF2 and 8% in RPBE. For CO and NO alone r²SCAN+rVV10's error was 51%, and it put CO on another site on 4 of 5 metals where it is measured on top. None of those adsorbates had Si. Against the RPA on its own structures, on Cu, Ru, Mo and TiN, r²SCAN+rVV10 bound molecules more strongly by 0.42 eV on average (44%, in 38 cases), and atoms and radicals by 0.45 eV (12%, in 17). rev-vdW-DF2 did so by 21% and 13%. In 70 random cases, two searches that were at least as thorough as this one differed by over 0.05 eV in five (by up to 1.2 eV, or about 50%), and in a sixth only one of them found a minimum with the molecule whole. So a lower structure is missed in a few per cent or more. In 25 cases, 1.3 to 2 times the area moved the energy by 0.02 eV on average (1%), and 0.19 at most. On ten metallic faces two more held layers moved CO's and O's energies by 0.06 eV on average (2%), and by 0.13 at most.", "outcome": "No start stayed whole when DFT relaxed it, even one that began with no bond to the surface, so there is no value for the whole adsorbate. The rest is for the lowest product of those starts or of the same at other sites, which needn't be the lowest that there is.", "energy_of_that_product_eV": {"r²SCAN+rVV10": -8.31, "rev-vdW-DF2": -7.47, "vdW-DF2": -3.42}, "agreement": "The 3 functionals agree on the sign. They span 4.89 eV, or 59% of r²SCAN+rVV10's value.", "in_r²SCAN+rVV10": {"geometry": {"about": "A bond here is a distance within 0.4 Å of the sum of two covalent radii, or 0.3 Å with H.", "binding": "It is split into H3NSi3 (bonded to the surface's Rh) and 6 × H (bonded to the surface's Rh). Within the adsorbate 6 Si–H bonds opened.", "bonds_to_the_surface": {"adsorbate Si (which had bonds to 3 H and 1 N) to surface Rh": {"ang": [2.3, 2.3, 2.3, 2.3, 2.3, 2.3, 2.61, 2.61, 2.61], "bond_index_ICOBI": [0.65, 0.65, 0.65, 0.65, 0.65, 0.65, 0.15, 0.15, 0.15]}, "adsorbate H (which had bonds to 1 Si) to surface Rh": {"ang": [1.78, 1.78, 1.78, 1.78, 1.78, 1.78, 1.85, 1.85, 1.86, 1.86, 1.86, 1.86, 1.88, 1.88, 1.88, 1.88, 1.88, 1.88], "bond_index_ICOBI": [0.27, 0.27, 0.27, 0.27, 0.27, 0.27, 0.22, 0.22, 0.22, 0.22, 0.22, 0.22, 0.21, 0.21, 0.21, 0.21, 0.21, 0.21]}, "adsorbate N (which had bonds to 3 Si) to surface Rh": {"ang": [2.2], "bond_index_ICOBI": [0.34]}}, "height_of_its_lowest_Si_over_the_outermost_Rh_ang": 1.83, "its_most_changed_bonds_free_and_adsorbed_ang": {"Si–N": [[1.733, 1.811], [1.733, 1.811], [1.733, 1.81]]}, "largest_move_in_the_slab_but_for_H_ang": {"Rh": 0.12}, "shortest_distance_to_its_periodic_images_ang": 2.7}, "rVV10's_term_within_the_whole_eV": -0.91, "bader_charges_e": {"net_on_the_adsorbate's_atoms": 1.47, "at_its_closest_bonds_before_and_after": {"adsorbate N (which had bonds to 3 Si)": [-2.41, -2.17], "adsorbate Si (which had bonds to 3 H and 1 N)": [2.91, 2.2], "adsorbate H (which had bonds to 1 Si)": [-0.7, -0.16], "surface Rh": [-0.06, -0.36]}}, "dipole_of_the_free_adsorbate_debye": 0.01, "work_function_clean_and_covered_eV": [5.23, 4.87], "d_band_centre_of_the_clean_site_from_the_fermi_level_eV": {"Rh": -1.91}, "other_relaxed_structures": [{"binding": "It is split into H3NSi3 (bonded to the surface's Rh) and 6 × H (bonded to the surface's Rh). Within the adsorbate 6 Si–H bonds opened.", "energy_from_the_same_zero_eV": -7.81}], "structure": {"about": "In Å, from the slab's nearest atom, with z along the outward normal.", "cell_ang": [[10.714, 0.0, 0.0], [-5.357, 9.279, 0.0], [0.0, 0.0, 27.0]], "adsorbate": ["Si -2.90 3.23 1.77", "H -5.35 1.59 0.93", "H -2.70 6.17 0.93", "H -3.46 3.56 3.11", "Si 0.20 3.23 1.78", "N -1.35 2.34 2.07", "Si -1.35 0.55 1.78", "H 0.02 6.18 0.93", "H 0.76 3.55 3.12", "H 2.66 1.59 0.94", "H 1.30 -0.76 0.94", "H -1.35 -0.10 3.12", "H -3.99 -0.77 0.93"], "nearest_atoms_of_the_slab": ["Rh 0.00 0.00 0.00", "Rh 1.35 2.34 0.00", "Rh -4.04 2.34 -0.01", "Rh -2.70 4.67 -0.01", "Rh -2.69 -0.01 0.00", "Rh 0.01 4.67 0.00", "Rh -3.99 -2.32 -0.08", "Rh 1.30 -2.32 -0.07", "Rh 4.01 2.37 -0.07", "Rh -5.38 0.01 -0.07", "Rh -1.35 6.99 -0.07", "Rh 2.69 0.00 -0.07", "Rh -1.34 2.33 -0.12", "Rh -1.34 -2.33 -0.13", "Rh 2.70 4.67 -0.13", "Rh -5.39 4.67 -0.13", "Rh -5.35 3.10 -2.28", "Rh -4.01 5.42 -2.28", "Rh -2.68 -1.53 -2.28", "Rh 1.34 5.42 -2.28", "Rh 2.68 3.10 -2.28", "Rh 0.01 -1.53 -2.28", "Rh -4.01 0.79 -2.27", "Rh -1.34 5.42 -2.27", "Rh -5.36 -1.54 -2.26", "Rh -6.69 0.78 -2.27", "Rh -2.67 7.74 -2.27", "Rh 1.34 0.79 -2.27"]}}, "as_the_other_functionals_relaxed_it": {"rev-vdW-DF2": {"lattice_longer_by_percent": 0.6, "bond_from_its_Si_to_Rh_ang": 2.31}, "vdW-DF2": {"lattice_longer_by_percent": 4.3, "bond_from_its_Si_to_Rh_ang": 2.36}}, "orbital_levels_from_the_vacuum_eV": {"about": "An empty level within 1.2 eV of the vacuum is left out.", "r²SCAN+rVV10": {"free_adsorbate": {"highest_filled": -6.68}}}, "runs_below": "They are those on the slab with its adsorbate, and any that ran out of memory. The references' had like inputs, and are left out with their warnings. The first steps were stopped after six on purpose, which the DFT code can call a failure.", "run_times": ["relaxations with a learned potential, and not DFT (77 atoms): 26 s on one shared H100.", "search for poses with the learned potential PET-MAD-S 1.6.0 and D3 (77 atoms): 1,326 s on 16 vCPUs (AMD EPYC).", "r²SCAN+rVV10 first steps from several poses in the DFT code, 2 runs (77 atoms): 225 to 958 s each on 8 vCPUs (Intel Xeon).", "r²SCAN+rVV10 relaxation, 2 runs (77 atoms): 497 to 1,259 s each on 8 vCPUs (Intel Xeon).", "r²SCAN+rVV10 single point, 2 runs (77 atoms): 338 to 992 s each on 8 vCPUs (AMD EPYC, Intel Xeon).", "rev-vdW-DF2 relaxation (77 atoms): 173 s on 8 vCPUs (Intel Xeon).", "rev-vdW-DF2 single point (77 atoms): 134 s on 8 vCPUs (Intel Xeon).", "vdW-DF2 relaxation (77 atoms): 158 s on 8 vCPUs (AMD EPYC).", "vdW-DF2 single point (77 atoms): 162 s on 8 vCPUs (AMD EPYC)."]}